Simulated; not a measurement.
{"formula": "Ra3Ir2H12", "space_group": "P-3m1", "property": "relaxed structure and formation energy", "method": {"name": "r²SCAN", "program": "dft", "known_error": "On compounds other than oxides and halides in our tests, it missed measured formation enthalpies by 0.06 eV per atom and volumes by 1.6% on average."}, "notes": ["A learned potential took the relaxation's first steps, and DFT finished it. No distortion of lower symmetry was looked for, except any that an order of spins or orbitals brings, so the crystal may be unstable against one.", "The values with spin–orbit coupling rest on a further run, with no atom moved. All the others leave it out.", "The hull is built from a list of measured and predicted phases of these elements, in the same method. Most of those were relaxed by a learned potential and then loosely by DFT, which in a few left the potential's cell as it was.", "In our tests the cohesive energies of 22 transition metals missed by 0.4 eV per atom on average, and a compound carries its elements' errors in proportion.", "The formation energy leaves out zero-point energy, which matters with so much hydrogen.", "A label such as Ra1 counts that element's sites, in the structure's order.", "The formation energy is relative to bcc Ra, fcc Ir and H₂ molecules.", "Our list of phases has no other structure of this formula, so none was compared.", "Nearly all the compounds of Ra from which the hull is built are copies of like elements' compounds, so a missing competing phase is likelier than usual.", "Radium has no stable isotope, so this crystal is radioactive.", "The gap in r²SCAN is typically 20 to 30% too narrow, by our tests.", "With spin–orbit coupling a gap in r²SCAN is usually too narrow, so it needn't be nearer the real one than the gap without."], "structure": {"cell": {"a": 5.636, "c": 9.065}, "sites": [["Ra", "1a", 0, 0, 0], ["Ra", "2d", "1/3", "2/3", 0.3584], ["Ir", "2d", "1/3", "2/3", 0.7621], ["H", "6i", 0.1903, 0.8097, 0.6574], ["H", "6i", 0.4692, 0.5308, 0.8721]], "relaxed_in": "r²SCAN", "before_relaxation": {"source": "a guess, made by putting other elements into another crystal's structure, with its cell estimated from like compounds, by learned potentials and a fit to DFT's volumes", "space_group": "P-3m1", "cell": {"a": 5.783, "c": 8.371}, "sites": [["Ra", "1a", 0, 0, 0], ["Ra", "2d", "1/3", "2/3", 0.3358], ["Ir", "2d", "1/3", "2/3", 0.7676], ["H", "6i", 0.1918, 0.8082, 0.6537], ["H", "6i", 0.4631, 0.5369, 0.8912]]}}, "values": {"formation_energy_eV_per_atom": -0.624, "energy_above_hull_meV_per_atom": 0, "cohesive_energy_eV_per_atom": 3.37, "band_gap_eV": 3.42, "gap_is_direct": false, "least_direct_gap_eV": 3.5, "density_g_per_cm3": 7.16, "volume_Å3_per_atom": 14.67, "magnetic_order": "none", "formation_energy_with_spin_orbit_eV_per_atom": -0.626, "band_gap_with_spin_orbit_eV": 3.19, "least_direct_gap_with_spin_orbit_eV": 3.19, "dimensions_of_bonding": 3, "is_polar": false, "nearest_neighbours_Å": {"Ir–H": 1.66, "Ra–H": 2.83}, "neighbours": {"Ra1": "18 H (12 at 3.06 and 6 at 3.62 Å)", "Ra2": "12 H (6 at 2.83, 3 at 2.84 and 3 at 3.05 Å) [distorted RaH₁₂ cuboctahedron]", "Ir": "6 H (3 at 1.66 and 3 at 1.69 Å) [IrH₆ octahedron]", "H1": "1 Ir at 1.69 Å and 4 Ra (2 at 2.83, 1 at 3.05 and 1 at 3.62 Å)", "H2": "1 Ir at 1.66 Å and 3 Ra (1 at 2.84 and 2 at 3.06 Å)"}, "shortest_distances_of_other_pairs_Å": {"Ra–Ir": 3.43}, "lowest_mixture_of_other_formulas": [{"formula": "Ra2IrH6", "space_group": "Fm-3m", "share_of_atoms": 0.794, "formation_energy_eV_per_atom": -0.609, "structure_is_by_analogy": true}, {"formula": "H2", "share_of_atoms": 0.176}, {"formula": "Ir", "share_of_atoms": 0.029}], "energy_above_that_mixture_meV_per_atom": -140}, "notes_on_the_results": {"notes": ["Through its 18 H, Ra1 shares faces with 6 Ra and 6 Ir, edges with 6 Ra, and corners with 6 Ra. Through its 12 H, Ra2 shares faces with 6 Ra and 4 Ir, and corners with 9 Ra. Through its 6 H, Ir shares faces with 7 Ra.", "The relaxed crystal is itself among the listed phases, one built by analogy with a form of Ba₃Ir₂H₁₂.", "No moments survive from a start with parallel spins.", "The band gap is indirect, from a point near k = (0.08, 0.08, 0) to K. The least direct gap lies at K. Here k is in the reciprocal axes of the conventional cell."]}, "run_times": {"relaxation_and_ground_state": ["The learned potential PET-MAD, first guess at the structure, which DFT may not use (17 atoms): 24 s on 4 vCPUs (Intel Xeon).", "r²SCAN single point, 3 runs (17 atoms): from 8 s (36 k-points) to 21 s (48 k-points, spin-polarised) on 4 vCPUs (Intel Xeon), summing to 46 s.", "r²SCAN relaxation, 2 runs (17 atoms, 48 k-points): 22 s (2 steps) and 88 s (12 steps) on 4 vCPUs (Intel Xeon).", "r²SCAN single point with band energies, 2 runs (17 atoms, 48 k-points): 8 s (bands at 15 k-points) and 18 s (bands at 40 k-points) on 4 vCPUs (Intel Xeon).", "r²SCAN+SOC single point with band energies, 2 runs (17 atoms, 36 k-points): 27 s (bands at 12 k-points) and 2.3 min (with a search for the band edges over many further k-points) on 16 vCPUs (Intel Xeon).", "Together these used 57 vCPU-minutes."]}}